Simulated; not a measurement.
{"formula": "CdCr2O4", "space_group": "Fd-3m", "property": "relaxed structure and ground state", "method": {"name": "rev-vdW-DF2", "program": "VASP 6.6.1", "in_general": "The crystal is relaxed with density functional theory in VASP, a plane-wave PAW code, using rev-vdW-DF2, a nonlocal van der Waals functional, with spin. DFT starts from a learned potential's guess (PET-MAD or PET-OMat) where that lies near the starting structure, and from the starting structure too where the guess goes far. A few collinear magnetic orders are tried wherever a moment survives, and the relaxation keeps the starting symmetry unless such an order lowers it. All this is at 0 K, for perfectly ordered crystals, without zero-point energy, spin–orbit coupling or a Hubbard U. VASP gives the energies, forces and stresses, and our own optimiser moves the atoms and the cell, with the stress corrected for the finite cutoff.", "caveats": ["This functional's exchange is a GGA's, which makes a magnetic insulator's gap far too narrow, or closes it. In our test rev-vdW-DF2 gave NiCl₂ 1.0 eV, where HSE06 gave 4.2."]}, "notes": ["This functional's exchange is a GGA's, which makes a magnetic insulator's gap far too narrow, or closes it. In our test rev-vdW-DF2 gave NiCl₂ 1.0 eV, where HSE06 gave 4.2."], "values": {"volume_Å3_per_atom": 11.43, "density_g_per_cm3": 5.82, "formation_energy_eV_per_atom": -1.861, "band_gap_eV": 1.26, "least_direct_gap_eV": 1.41, "magnetic_order": "antiferromagnetic", "net_spin_moment_μB_per_formula_unit": 0.0, "largest_atomic_spin_moment_μB": 2.37}, "structure": {"origin_choice": 2, "cell": {"a": 8.617}, "sites": [["Cd", "8a", 0.125, 0.125, 0.125], ["Cr", "16d", 0.5, 0.5, 0.5], ["O", "32e", 0.2687, 0.2687, 0.2687]], "relaxed_in": "rev-vdW-DF2", "starting_structure": "a measured one from the Crystallography Open Database", "before_relaxation": {"space_group": "Fd-3m", "origin_choice": 2, "cell": {"a": 8.596}, "sites": [["Cd", "8a", 0.125, 0.125, 0.125], ["Cr", "16d", 0.5, 0.5, 0.5], ["O", "32e", 0.2646, 0.2646, 0.2646]]}}, "measured": ["Measured at an unlisted temperature: a = 8.596 Å (Raccah et al., Journal of Applied Physics, 1966; COD 9012052). The relaxed volume is 0.7% larger. In the measured cell, the relaxed fractional coordinates put every atom within 0.07 Å of its measured place."], "notes_on_the_results": {"notes": ["Relaxed CdCr₂O₄: space group Fd-3m, 14 atoms in the primitive cell, 11.43 Å³ per atom, 5.82 g/cm³", "Neighbours: Cd has 4 O at 2.14 Å [CdO₄ tetrahedron]. Cr has 6 O at 2.01 Å [CrO₆ octahedron, angles 80 to 100°]. O has 3 Cr at 2.01 Å and 1 Cd at 2.14 Å. The shortest Cr–Cr distance is 3.05 Å, Cd–Cr 3.57 Å and Cd–Cd 3.73 Å.", "Formation energy: −1.861 eV per atom, from hcp Cd (space group P6_3/mmc), antiferromagnetic bcc Cr (space group Im-3m) and O₂ molecules.", "Magnetism: antiferromagnetic, with no net moment. Spins are opposed in 2/3 of the Cr–Cr pairs at 3.05 Å. The spins form (210) layers 1.0 Å apart, two up and two down. The moments within atomic spheres, whose radii are about 0.4 of each atom's shortest bond and so grow with it, are Cr ±2.37 μB.", "This is the lowest state found from six collinear starts. On the structure relaxed from parallel spins, rougher runs with fewer k-points give the states these energies in meV per Cr, by the share of Cr–Cr pairs that are opposed: this order (2/3 at 3.05 Å and 1/3 at 5.29 Å), −13.6; 1/3 at 3.05 Å and 2/3 at 5.29 Å, −8.3; 2/3 at 3.05 Å and 2/3 at 5.29 Å, −8.1; half at 3.05 Å and half at 5.29 Å, −6.4; parallel, 0. With each relaxed and with the full k-points, this state lies 16.3 meV per Cr below parallel spins. The list leaves out the state without moments, which lies at +1446.", "This order strains the crystal by up to 0.5% and shifts atoms by up to 0.02 Å, which is averaged out in the structure above.", "Band gap (rev-vdW-DF2): 1.26 eV, indirect. The least direct gap is 1.41 eV. That is in the zone of the magnetic cell, which is twice as large as the crystal's primitive cell and folds its bands."]}, "run_times": {"this_calculation": ["VASP, rev-vdW-DF2 single point, 8 runs (14 atoms): from 28 s (3×3×3 k-mesh, spin-polarised, light settings) to 1.8 min (128 k-points, spin-polarised) on 16 vCPUs, summing to 7.6 min.", "VASP, rev-vdW-DF2 single point, 3 runs (28 atoms, spin-polarised): from 2.0 min (16 k-points, light settings) to 3.3 min (64 k-points) on 32 vCPUs, summing to 7.8 min.", "The learned potential PET-OMat, finite-difference Hessian to precondition DFT's relaxation, 2 runs: 8 s (14 atoms) and 10 s (28 atoms) on 4 vCPUs (Intel Xeon).", "VASP, rev-vdW-DF2 relaxation (14 atoms, 3×3×3 k-mesh, spin-polarised, 3 steps): 2.1 min on 16 vCPUs (Intel Xeon).", "VASP, rev-vdW-DF2 relaxation (28 atoms, 3×3×3 k-mesh, spin-polarised, 4 steps): 8.7 min on 32 vCPUs (AMD EPYC).", "VASP, rev-vdW-DF2 single point with band energies (28 atoms, 64 k-points, bands at 98 k-points, spin-polarised): 20 min on 32 vCPUs (AMD EPYC).", "Together these used 22 vCPU-hours."]}}